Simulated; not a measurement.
{"formula": "Ca2La2Pt3", "space_group": "R-3m", "property": "orbital make-up of the electronic states", "method": {"name": "r²SCAN, with Löwdin's projections of the states", "program": "our DFT code", "known_error": "In our tests on 61 crystals, our DFT code and VASP agreed within 0.05 eV on a centre and 1 point on a share nine times in ten, but another choice of orbitals often changes a share by 10 to 60% of itself, and typically moves a centre by 0.1 eV, or by 0.3 for an early metal's d and 0.7 for a metal's p."}, "notes": ["Our DFT code projects the states on free atoms' orbitals, made orthogonal by Löwdin's method, and our own script averages over energy, so counts and shares are approximate.", "A shell's centre is the mean energy of the middle 80% of its filled states, over all its element's atoms, and its marks are the means around their 10% and 90% points. Its count includes its share of the bonds, so a formally empty shell has one too.", "Energies are from the Fermi level, and states are counted down to −12 eV, or −17 for La 5d. A shell may have gaps between its marks, so its centre is a mean and needn't be a level. Weight in a distant band can pull a mark far out, and the centre too.", "Densities of states are of both spins, and are converged to about 5%, except beside narrow peaks and in dips. Those at the Fermi level are averaged over about 0.1 eV, so beside a steep edge they take in its tail.", "The rest of the states lies in shells that aren't named, such as most elements' outer s, or in no orbital, as between the atoms. Most metals' empty p shells aren't projected on, so their neighbours' counts and shares take in part of that weight.", "The empty d shell of Ca is projected on for the shares, and not for the counts.", "The d shells of Ca and La are wide enough to take in part of the neighbours' states, so their weight in the filled states and at the Fermi level can be too high.", "The f shell of La is empty in the free atom, so its count is mixed in from other states, and its weight in the filled states and at the Fermi level depends much on the projection.", "These states are calculated without spin–orbit coupling, which would split Pt 5d."], "structure": {"cell": {"a": 5.04, "c": 24.668}, "sites": [["Ca", "6c", 0, 0, 0.3689], ["La", "6c", 0, 0, 0.1203], ["Pt", "3a", 0, 0, 0], ["Pt", "6c", 0, 0, 0.2441]], "relaxed_in": "r²SCAN", "starting_structure": "a calculated one from the Alexandria database"}, "values": {"filled_shells": {"La 5d": {"electrons_per_atom": 2.3, "centre_eV": -2.51, "lower_mark_eV": -4.3, "upper_mark_eV": -0.3}, "La 4f": {"electrons_per_atom": 0.2, "centre_eV": -2.65, "lower_mark_eV": -3.9, "upper_mark_eV": -0.3}, "Pt 5d": {"electrons_per_atom": 9.1, "centre_eV": -3.35, "lower_mark_eV": -4.0, "upper_mark_eV": -2.6}}, "states_at_the_fermi_level_per_eV_per_atom": 0.71, "mean_states_per_eV_per_atom_in_ranges_from_the_fermi_level": {"−1.5 to 0 eV": 0.37, "−0.3 to 0 eV": 0.58, "0 to 0.3 eV": 0.7, "0 to 1.5 eV": 0.83}, "shares_at_the_fermi_level_percent": {"La 5d": 39, "Ca 3d": 17, "Pt 5d": 10, "La 4f": 4, "the rest": 30}, "states_at_the_fermi_level_per_eV_per_atom_of_its_element": {"Ca 3d": 0.41, "La 5d": 0.97, "La 4f": 0.09, "Pt 5d": 0.17}}, "ground_state": {"method": "r²SCAN", "program": "our DFT code", "energy_above_hull_meV_per_atom": 85, "magnetic_order": "none"}, "notes_on_the_results": {"notes": ["Within 1.5 eV of the Fermi level the density of states, per eV and atom and averaged over about 0.1 eV, is highest (1.36) at +1.40 eV. Within 1.5 eV of the Fermi level it is lowest (0.11) at the lower end of that range."]}, "run_times": {"this_property": ["Our DFT code, r²SCAN single point with density of states, 2 runs (7 atoms, 8×8×8 k-mesh, 15×15×15 k-mesh for the density of states): 24 to 34 s each on 16 vCPUs (Intel Xeon).", "Of these, the runs added for the analysis of the shells (methods run: r²SCAN) used 6.4 vCPU-minutes.", "Of these, the runs added for the analysis of the Fermi level (methods run: r²SCAN) used 9.1 vCPU-minutes.", "A calculation may also rest on runs that weren't added for it."]}}